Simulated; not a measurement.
{"formula": "ZnVO3", "space_group": "Cmcm", "property": "phonon spectrum", "method": {"name": "harmonic phonons by finite displacements in r²SCAN+U", "program": "The DFT code for the forces and phonopy 4.13 for the interpolation, with our own scripts for the force constants and sums", "known_error": "In our tests of r²SCAN on magnetic insulators, mostly with a U, the highest optical frequency at Γ, without any longitudinal shift, was typically 1% from the measured one and at worst 35% (17 crystals), and the entropy, which lacks the spins' part, up to 22% too low (4)."}, "notes": ["The force constants are from frozen waves at 8 distinct wavevectors, on a superlattice that is at least 10 Å across.", "The LO–TO splitting is from Born charges and ε∞ found by perturbation theory with PBEsol+U, on the crystal as relaxed in PBEsol+U, with a U of 2.4 eV on V, so the longitudinal modes and the highest frequency are less sure than the rest.", "The optical frequencies at Γ are without the shift of the longitudinal modes.", "The sums over the modes are given whether or not the crystal survives to each temperature, and leave out anharmonicity, thermal expansion and the spins' part.", "An instability between the calculated wavevectors could be missed, as could a weak one to a uniform strain.", "The Debye temperature is that of a Debye spectrum with the same mean frequency, and can lie far from the usual one, which rests on the sound waves.", "The dispersion's lines are in the reciprocal axes of the conventional cell, and run from Γ up to the wave that doubles the primitive cell. A point with * is interpolated, which is least sure for the lowest branches, and can make a real mode imaginary. At ζ = 0 the longitudinal modes have their shift for that direction.", "Wavevectors q are in the reciprocal axes of the conventional cell. After ≡ comes the shortest equivalent one.", "The remaining notes are on the crystal's structure and ground state.", "r²SCAN+U can choose the wrong magnetic order, or give one to a crystal that really has none.", "A U can give moments to a compound with one d electron that really has none, as it does the metal SrVO₃, and VO₂, whose ions really pair."], "caution": "The crystal's structure or ground state is in some doubt; see the notes after the results.", "values": {"has_imaginary_modes": false, "highest_frequency_cm-1": 1058, "optical_frequencies_at_gamma_cm-1": [81, 118, 167, 174, 176, 178, 190, 194, 217, 282, 282, 312, 318, 345, 349, 363, 432, 440, 471, 502, 565, 590, 613, 663, 692, 958, 981], "highest_longitudinal_frequency_at_gamma_cm-1": 1055, "frequencies_at_zone_boundary_cm-1": {"q = (1, 0, 0) ≡ (0, 1, 0)": [46, 49, 81, 123, 159, 161, 169, 184, 190, 199, 206, 208, 250, 284, 301, 336, 342, 345, 349, 429, 439, 470, 503, 569, 590, 613, 682, 693, 986, 1058], "q = (0, 0, 1/2)": [56, 56, 77, 77, 162, 162, 175, 175, 176, 176, 246, 246, 287, 287, 317, 317, 344, 344, 429, 429, 487, 487, 519, 519, 630, 630, 699, 699, 966, 966], "q = (1/2, 1/2, 0)": [59, 88, 89, 106, 154, 161, 167, 170, 179, 201, 218, 255, 280, 299, 301, 328, 353, 370, 415, 454, 457, 486, 494, 517, 614, 630, 663, 690, 979, 992], "q = (1/2, 1/2, 1/2)": [71, 71, 133, 133, 152, 152, 164, 164, 190, 190, 261, 261, 307, 307, 328, 328, 346, 346, 412, 412, 531, 531, 559, 559, 604, 604, 636, 636, 976, 976], "q = (1, 0, 1/2) ≡ (0, 1, 1/2)": [96, 96, 123, 123, 142, 142, 174, 174, 208, 208, 249, 249, 271, 271, 303, 303, 336, 336, 425, 425, 488, 488, 520, 520, 642, 642, 656, 656, 994, 994]}, "dispersion_cm-1": {"(ζ, 0, 0)": {"ζ = 0": [0, 0, 0, 81, 118, 167, 174, 176, 190, 190, 194, 217, 282, 312, 318, 323, 345, 349, 363, 432, 440, 471, 502, 590, 613, 663, 678, 692, 958, 981], "ζ = 1/2*": [54, 77, 92, 123, 147, 152, 168, 173, 174, 203, 235, 262, 275, 291, 302, 326, 355, 367, 415, 454, 455, 485, 494, 517, 614, 618, 674, 696, 967, 998], "ζ = 1": [46, 49, 81, 123, 159, 161, 169, 184, 190, 199, 206, 208, 250, 284, 301, 336, 342, 345, 349, 429, 439, 470, 503, 569, 590, 613, 682, 693, 986, 1058]}, "(0, ζ, 0)": {"ζ = 0": [0, 0, 0, 81, 118, 167, 174, 176, 178, 190, 194, 217, 282, 308, 312, 318, 345, 349, 363, 432, 440, 484, 502, 565, 590, 613, 663, 697, 981, 1055], "ζ = 1/2*": [35, 36, 104, 106, 120, 163, 166, 177, 178, 187, 196, 214, 284, 291, 312, 325, 344, 346, 358, 429, 439, 477, 505, 566, 589, 614, 672, 697, 982, 1056], "ζ = 1": [46, 49, 81, 123, 159, 161, 169, 184, 190, 199, 206, 208, 250, 284, 301, 336, 342, 345, 349, 429, 439, 470, 503, 569, 590, 613, 682, 693, 986, 1058]}, "(0, 0, ζ)": {"ζ = 0": [0, 0, 0, 81, 133, 167, 174, 176, 178, 190, 194, 219, 282, 282, 314, 318, 345, 349, 363, 432, 440, 471, 565, 590, 613, 663, 676, 692, 958, 981], "ζ = 1/4*": [25, 38, 75, 109, 117, 169, 171, 174, 176, 184, 239, 245, 268, 281, 284, 310, 340, 388, 410, 414, 459, 463, 545, 571, 619, 649, 693, 695, 958, 977], "ζ = 1/2": [56, 56, 77, 77, 162, 162, 175, 175, 176, 176, 246, 246, 287, 287, 317, 317, 344, 344, 429, 429, 487, 487, 519, 519, 630, 630, 699, 699, 966, 966]}}, "density_of_states": {"bin_width_cm-1": 100, "percent_of_modes": [8, 25, 14, 14, 11, 9, 12, 0, 0, 6, 1]}, "mean_frequency_cm-1": 373, "mean_frequency_by_element_cm-1": {"Zn": 185, "V": 378, "O": 434}, "debye_temperature_of_the_mean_frequency_K": 715, "widest_gap_cm-1": 258, "branch_groups": [{"branches": 28, "range_cm-1": [0, 699], "kinetic_energy_percent": {"O": 59, "Zn": 21, "V": 20}}, {"branches": 2, "range_cm-1": [957, 1058], "kinetic_energy_percent": {"O": 80, "V": 20}}], "zero_point_energy_meV_per_atom": 69.4, "vibrational_free_energy_meV_per_atom": {"50 K": 69, "100 K": 68, "200 K": 58, "298 K": 41, "600 K": -46, "1000 K": -216}, "vibrational_entropy_J_per_K_mol_atoms": {"50 K": 1.4, "100 K": 5.1, "200 K": 13.0, "298 K": 19.8, "600 K": 34.6, "1000 K": 46.6}, "isochoric_heat_capacity_J_per_K_mol_atoms": {"50 K": 3.0, "100 K": 8.1, "200 K": 15.0, "298 K": 18.7, "600 K": 22.9, "1000 K": 24.1}, "isochoric_specific_heat_at_298_K_J_per_g_K": 0.57, "mean_on_site_force_constant_N_per_m": {"Zn": 160, "V": 586, "O": 237}, "rms_displacement_along_one_axis_at_298_K_Å": {"Zn": 0.085, "V": 0.076, "O": 0.109}, "rms_displacement_along_one_axis_at_0_K_Å": {"Zn": 0.042, "V": 0.038, "O": 0.062}, "rms_displacement_by_axis_at_298_K_Å": {"Zn": {"a": 0.085, "b": 0.083, "c": 0.089}, "V": {"a": 0.078, "b": 0.075, "c": 0.076}, "O": {"a": 0.113, "b": 0.101, "c": 0.113}}}, "structure": {"cell": {"a": 5.266, "b": 10.141, "c": 5.217}, "sites": [["Zn", "4c", 0, 0.0775, 0.25], ["V", "4c", 0, 0.4281, 0.25], ["O", "4c", 0, 0.2653, 0.25], ["O", "8e", 0.2639, 0, 0]], "relaxed_in": "r²SCAN+U (U = 1 eV on V)", "starting_structure": "a guess, made by putting other elements into another crystal's structure, and relaxing or resizing it with learned potentials"}, "ground_state": {"method": "r²SCAN+U", "program": "dft", "energy_above_hull_meV_per_atom": 5, "magnetic_order": "ferromagnetic", "kind_of_order_is_decided_in_this_method": false}, "notes_on_the_results": {"notes": ["The zone's boundary is listed only where a wave doubles the cell. The softest mode there has 49% of its kinetic energy on Zn, 28% on V and 23% on O, and moves the atoms mostly along c. Zn moves furthest.", "The forces are those of its calculated ferromagnetic order at 0 K.", "The remaining notes are on the crystal's structure and ground state.", "The magnetic order is undecided, since the lowest states are too close to rank with confidence.", "The gap depends on the order: in r²SCAN+U and on the same k-points, another state, with opposed spins and no net moment, has a gap that is 0.19 eV wider."]}, "run_times": {"this_property": ["r²SCAN+U single point (10 atoms, 256 k-points, spin-polarised): 19 s on 4 vCPUs (AMD EPYC).", "r²SCAN+U single point, 60 runs (spin-polarised): from 15 s (10 atoms, 256 k-points) to 2.5 min (40 atoms, 64 k-points) on 16 vCPUs, summing to 52 min.", "PBEsol+U single point, 5 runs (10 atoms, spin-polarised): from 6 s (72 k-points) to 18 s (300 k-points) on 4 vCPUs (AMD EPYC), summing to 48 s.", "PBEsol+U search for the lowest filling of the orbitals, 2 runs (10 atoms, 3×3×3 k-mesh, spin-polarised, light settings): 4 to 5 s each on 4 vCPUs (AMD EPYC).", "PBEsol+U relaxation (10 atoms, 72 k-points, spin-polarised, 5 steps): 11 s on 4 vCPUs (AMD EPYC).", "PBEsol+U single point with band energies (10 atoms, 300 k-points, bands at 91 k-points, spin-polarised): 11 s on 16 vCPUs (AMD EPYC).", "PBEsol+U single point with band energies, 2 runs (10 atoms, 300 k-points, spin-polarised): 16 s (bands at 7 k-points) and 19 s (bands at 42 k-points) on 4 vCPUs (AMD EPYC).", "PBEsol+U DFPT permittivity and Born charges with their ground state (10 atoms, 5×5×5 k-mesh, 6×6×6 k-mesh for the field's response in a reduced basis, 800-point k-mesh for the sum of the electric susceptibility, spin-polarised): 2.2 min on 16 vCPUs (AMD EPYC).", "phonopy, phonon spectrum and thermal properties from given force constants (10 atoms): 2 s on 4 vCPUs (AMD EPYC).", "phonopy, phonon density of states from given force constants (10 atoms): 2 s on 4 vCPUs (AMD EPYC).", "phonopy, phonon dispersion from given force constants (10 atoms): 2 s on 4 vCPUs (AMD EPYC).", "Together these used 15 vCPU-hours."]}}